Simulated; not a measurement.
{"formula": "La2NiGa3", "space_group": "Cm", "property": "optical response and colour of a metal", "method": {"name": "r²SCAN", "program": "dft", "known_error": "In our tests on 21 metals, its reflectance near 633 nm missed the measured one by 4 percentage points in the median, but by 19 to 28 in copper, TiN and AuAl₂, and in an earlier test by 38 in VN."}, "notes": ["The spectrum is that of independent particles, without local fields or spin–orbit coupling. The free electrons' damping isn't calculated, but taken as 0.1 eV. The transitions between bands are smeared by 0.1 eV, and their lifetimes, which would smooth peaks and dips, are left out.", "A reflectance is a flat surface's at normal incidence, and the colour is that of its mirror reflection in daylight. They and ε are means over polarisations. The film is free-standing and has that mean ε, and the sunlight is AM1.5G. The sphere is far smaller than the wavelength, and a value for a range is a mean over photon energy.", "r²SCAN misplaces the f levels of La, so the transitions from or to them are unreliable.", "The lowest plasmon is taken as the first energy at which ε₁ rises through zero with an ε₂ under 2, or under 5 if that zero is sharp. The strongest peak of energy loss can lie far higher. Over 8 eV ε₁ often grazes zero, so the plasmon can be many eV wide, and another zero could have counted. Its energy hasn't been tested against measurement."], "structure": {"cell": {"a": 10.493, "b": 4.558, "c": 7.404, "beta": 133.39}, "sites": [["La", "2a", 0, 0, 0], ["La", "2a", 0.4973, 0, 0.5937], ["Ni", "2a", 0.1746, 0, 0.553], ["Ga", "2a", 0.2963, 0, 0.9832], ["Ga", "2a", 0.6818, 0, 0.4027], ["Ga", "2a", 0.8194, 0, 0.2023]], "relaxed_in": "r²SCAN", "starting_structure": "a calculated one from the Alexandria database"}, "values": {"unscreened_plasma_energy_of_free_electrons_eV": 2.95, "least_unscreened_plasma_energy_over_polarisations_eV": 2.79, "polarisation_of_plasmon_and_onset": "in the direction in which the crystal conducts best", "lowest_plasmon_eV": 13.12, "interband_onset_eV": null, "reflectance_percent": {"450 nm": 54, "550 nm": 53, "633 nm": 53, "650 nm": 52}, "permittivity_at_633_nm": {"ε1": 4.2, "ε2": 23}, "interband_ε2": {"0.5 eV": 38, "0.75 eV": 34, "1 eV": 32, "1.25 eV": 32, "1.5 eV": 26, "2 eV": 23, "3 eV": 16, "5 eV": 7.0}, "colour_CIELAB": {"L*": 78, "a*": 0, "b*": -1, "C*": 1}, "sunlight_absorbed_by_an_opaque_piece_percent": 44, "daylight_through_a_10_nm_film_percent": 20, "width_of_hyperbolic_range_eV": 0.0, "absorption_of_a_small_sphere_in_water_um2_per_um3": {"400 to 700 nm": 13, "700 to 1350 nm": 4.8}, "mean_interband_ε2_from_800_to_2500_nm": 32}, "ground_state": {"method": "r²SCAN", "program": "dft", "energy_above_hull_meV_per_atom": 86, "magnetic_order": "none"}, "notes_on_the_results": {"notes": ["The free electrons' plasma energy is 2.95 eV (3.1 nearly perpendicular to the ab plane, 2.9 along b and 2.8 at 6° from a). The plasmon is given for light polarised in the direction in which the crystal conducts best. That polarisation's ε₁ first rises through zero at 0.60 eV, but with an ε₂ of 35 that is too damped to count as a plasmon. The lowest zero that is sharp, or has little loss, is the plasmon at 13.12 eV.", "For light polarised in the direction in which the crystal conducts best, the ε₂ of the transitions between bands is already over 1 at 0.3 eV, the lowest energy that is looked at, so no onset is given. A clear window, in which it stays under 1 just above the plasmon, is looked for only where the plasmon lies under 5 eV.", "At 633 nm, depending on the polarisation, the reflectance runs from 50 to 58%, a contrast of 8 points.", "The absorption of a small sphere of it in water has no strong, clear peak between 0.5 and 5 eV, but rises to 76 μm² per μm³ by 5 eV. The sphere's plasmon needs ε₁ near −3.5 and a small ε₂.", "From 2.02 eV to 2.54 eV, ε₁ is negative for one polarisation and positive for another, and that is the widest of several such stretches. But to count as hyperbolic it has to be larger in size than ε₂ in both, and no such range is 0.05 eV wide. Within that stretch it comes nearest at 2.48 eV, where ε is −1.7 + 23i at 13° from a and 1.5 + 21i along b."]}, "run_times": {"this_property": ["r²SCAN single point with independent-particle optics (6 atoms, 500 k-points, 250-point k-mesh for the optics, 107 bands, k·p interpolation between the k-points): 98 s on 4 vCPUs (AMD EPYC)."]}}